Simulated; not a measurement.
{"formula": "Y2HfIr4Si3", "space_group": "P-4m2", "property": "relaxed structure and formation energy", "method": {"name": "r²SCAN", "program": "dft", "known_error": "On alloys and other crystals with few anions or none in our tests, it missed measured formation enthalpies by 0.05 eV per atom and volumes by 1.5% on average. Its competing phases and elements may have used any of our builds. Put on one zero, their energies agreed within 0.13 meV per atom in nine of ten, but about one magnetic run in fifty ended in another state."}, "notes": ["A learned potential took the relaxation's first steps, and DFT finished it. No distortion of lower symmetry was looked for, except any that an order of spins or orbitals brings, so the crystal may be unstable against one.", "The values with spin–orbit coupling rest on a further run, with no atom moved. All the others leave it out.", "The hull is built from a list of measured and predicted phases of these elements, in the same method. Most of those were relaxed by a learned potential and then loosely by DFT, which in a few left the potential's cell as it was.", "In our tests the cohesive energies of 22 transition metals missed by 0.4 eV per atom on average, and a compound carries its elements' errors in proportion.", "The states at the Fermi level are averaged over about 0.1 eV.", "A label such as Ir1 counts that element's sites, in the structure's order.", "The formation energy is relative to hcp Y (ferromagnetic in r²SCAN, unlike the real metal; the moments lower that metal by about 40 meV per Y atom), hcp Hf, fcc Ir and diamond Si.", "Our list of phases has no other structure of this formula, so none was compared."], "values": {"formation_energy_eV_per_atom": -1.121, "energy_above_hull_meV_per_atom": 22, "cohesive_energy_eV_per_atom": 6.83, "band_gap_eV": 0.0, "states_at_fermi_level_per_eV_per_atom": 0.36, "unenhanced_sommerfeld_coefficient_mJ_per_K2_per_mol_of_atoms": 0.85, "density_g_per_cm3": 11.41, "volume_Å3_per_atom": 17.6, "magnetic_order": "none", "formation_energy_with_spin_orbit_eV_per_atom": -1.111, "band_gap_with_spin_orbit_eV": 0.0, "states_at_fermi_level_with_spin_orbit_per_eV_per_atom": 0.36, "dimensions_of_bonding": 3, "is_polar": false, "nearest_neighbours_Å": {"Ir–Si": 2.39, "Hf–Ir": 2.6, "Y–Si": 3.1}, "neighbours": {"Y": "6 Si (4 at 3.10 and 2 at 3.50 Å), 8 Ir (4 at 3.13 and 4 at 3.20 Å) and 2 Hf at 3.50 Å [1 more Si at 3.77 Å]", "Hf": "4 Ir at 2.60 Å, 4 Si at 2.88 Å and 4 Y at 3.50 Å [distorted cuboctahedron]", "Ir1 and Ir2": "4 Si at 2.42 Å, 4 Ir at 2.88 Å and 4 Y at 3.20 Å", "Ir3": "3 Si (1 at 2.39 and 2 at 2.60 Å), 2 Hf at 2.60 Å and 4 Y at 3.13 Å", "Si1": "4 Ir at 2.60 Å, 4 Hf at 2.88 Å and 4 Y at 3.50 Å [distorted cuboctahedron]", "Si2": "5 Ir (1 at 2.39 and 4 at 2.42 Å) and 4 Y at 3.10 Å"}, "shortest_distances_of_other_pairs_Å": {"Si–Si": 3.88}, "lowest_mixture_of_other_formulas": [{"formula": "YIr2Si2", "space_group": "I4/mmm", "share_of_atoms": 0.5, "formation_energy_eV_per_atom": -1.175, "structure_is_from": "the Materials Project"}, {"formula": "Y4Ir4Si3", "space_group": "C2/c", "share_of_atoms": 0.275, "formation_energy_eV_per_atom": -1.129, "structure_is_by_analogy": true}, {"formula": "HfIr", "space_group": "Cmcm", "share_of_atoms": 0.15, "formation_energy_eV_per_atom": -1.053, "structure_is_by_analogy": true}, {"formula": "HfIrSi", "space_group": "Pnma", "share_of_atoms": 0.075, "formation_energy_eV_per_atom": -1.16, "structure_is_by_analogy": true}], "energy_above_that_mixture_meV_per_atom": 22}, "structure": {"cell": {"a": 4.07, "c": 10.625}, "sites": [["Y", "2g", 0, 0.5, 0.2679], ["Hf", "1a", 0, 0, 0], ["Ir", "1c", 0.5, 0.5, 0.5], ["Ir", "1d", 0, 0, 0.5], ["Ir", "2g", 0, 0.5, 0.8476], ["Si", "1b", 0.5, 0.5, 0], ["Si", "2g", 0, 0.5, 0.6226]], "relaxed_in": "r²SCAN", "before_relaxation": {"source": "a calculated one from the Alexandria database", "space_group": "P-4m2", "cell": {"a": 4.089, "c": 10.689}, "sites": [["Y", "2g", 0, 0.5, 0.268], ["Hf", "1a", 0, 0, 0], ["Ir", "1c", 0.5, 0.5, 0.5], ["Ir", "1d", 0, 0, 0.5], ["Ir", "2g", 0, 0.5, 0.8482], ["Si", "1b", 0.5, 0.5, 0], ["Si", "2g", 0, 0.5, 0.6232]]}}, "notes_on_the_results": {"notes": ["No lower state came from starting with parallel or opposed spins."]}, "run_times": {"relaxation_and_ground_state": ["The learned potential PET-MAD, first guess at the structure, which DFT may not use (10 atoms): 14 s on 4 vCPUs (AMD EPYC).", "r²SCAN single point, 10 runs: from 11 s (10 atoms, 196 k-points, light settings) to 67 s (20 atoms, 98 k-points, spin-polarised, light settings) on 4 vCPUs (AMD EPYC), summing to 4.9 min.", "r²SCAN single point, 2 runs (20 atoms, 108 k-points, spin-polarised, light settings): 25 to 29 s each on 16 vCPUs (AMD EPYC).", "r²SCAN relaxation (10 atoms, 256 k-points, 4 steps): 12 s on 16 vCPUs (AMD EPYC).", "r²SCAN single point with band energies (10 atoms, 256 k-points, bands at 126 k-points): 15 s on 16 vCPUs (AMD EPYC).", "r²SCAN single point with density of states (10 atoms, 147 k-points, 1,176-point k-mesh for the density of states): 21 s on 4 vCPUs (AMD EPYC).", "r²SCAN+SOC single point with density of states (10 atoms, 147 k-points, 1,176-point k-mesh for the density of states): 33 s on 16 vCPUs (AMD EPYC).", "Together these used 52 vCPU-minutes."]}}